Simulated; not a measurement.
{"formula": "Mg3TeO6", "space_group": "R-3", "property": "point defect", "of": {"defect": "Mg on Te's site", "site": ["Te", "3a", 0, 0, 0]}, "method": {"name": "HSE06 supercell at one k-point, with the atoms held where r²SCAN left them after a search in PBEsol, and corrected for its size", "program": "VASP 6.6.1, with our DFT code for the band gap and the permittivities, and pydefect 0.10.1 for the correction", "known_error": "This sort of defect wasn't checked systematically, but donors' levels deeper than 0.1 eV were 0.3 eV from measured ones on average, and anion vacancies' 0.5 eV; it binds localised holes less deeply than our study in r²SCAN, by up to 2 eV in the widest gaps."}, "notes": ["Each charge's spin was chosen at a k-point that splits degenerate levels, and in PBEsol unless another came close there, so a higher one may be the true one. This Mg has no valence electron left to give once the defect's charge is −4, so at 0 the further holes are on the host's atoms. Only the nearest neighbours are listed, so longer bonds may be left out.", "The remaining notes are on the crystal's structure and ground state.", "The gap in r²SCAN is typically 20 to 30% too narrow, by our tests."], "caution": "Some of these results are doubtful; see the notes after them.", "structure": {"cell": {"a": 8.6, "c": 10.323}, "sites": [["Mg", "18f", 0.0404, 0.2654, 0.2111], ["Te", "3a", 0, 0, 0], ["Te", "3b", 0, 0, 0.5], ["O", "18f", 0.025, 0.1857, 0.8844], ["O", "18f", 0.0291, 0.2017, 0.4006]], "relaxed_in": "r²SCAN", "starting_structure": "a calculated one from the Materials Project"}, "values": {"host_band_gap_eV": 5.1, "stable_charges": null, "transition_levels": [{"charges": "+3/+1", "above_valence_band_eV": null, "below_conduction_band_eV": null}, {"charges": "+1/0", "above_valence_band_eV": null, "below_conduction_band_eV": null}, {"charges": "0/-1", "above_valence_band_eV": null, "below_conduction_band_eV": null}, {"charges": "-1/-3", "above_valence_band_eV": null, "below_conduction_band_eV": null}, {"charges": "-3/-4", "above_valence_band_eV": 3.78, "below_conduction_band_eV": 1.32}]}, "ground_state": {"method": "r²SCAN", "program": "our DFT code", "energy_above_hull_meV_per_atom": 0, "magnetic_order": "none"}, "notes_on_the_results": {"notes": ["Charges from +4 to −4 were calculated, in a supercell of 80 atoms whose images lie 10.3 Å apart. There, at one mean-value k-point, away from Γ, VASP relaxed 43 defect structures with PBEsol, and then, with r²SCAN, the best at each charge that the defect held. A relaxation stops, often at its first step in the second functional, once it is predicted to gain under 4 meV more in the first or 8 meV in the second, and that gain is counted. One that runs out of steps may have up to 50 meV left. The size correction (after Kumagai and Oba) uses a static permittivity of 7.6 to 9.2 by axis. Of two sites it is on the one that is lowest at a charge of −4, by 0.01 eV in PBEsol. Its other charges were started only there, and on another site its levels may differ.", "VASP then ran HSE06 on nine of the defect's structures and on the perfect cell, with the atoms held. Those are the states that were stable in r²SCAN or might become so, and the hybrid hasn't tested any other charge. The valence-band top is the perfect cell's highest level, moved by r²SCAN's step from its k-point to the true top, and the gap of 5.1 eV is HSE06's by our DFT code. These values leave out spin–orbit coupling, which hardly changes the ground state's gap.", "The study in r²SCAN has these doubts. At a charge of +1, but for the move of the valence-band top to HSE06's, holes are bound hardly more deeply than in the perfect crystal, if at all, and may lie on the host. So that charge isn't counted. At a charge of −2 the second hole comes out 1.70 eV less deep than the first, but from plain r²SCAN, which tends to spread such carriers. So that charge may well lie lower, and its energy and levels aren't settled. The closed shell at a charge of +2 came out unstable beside a stable open one, from whose structure it wasn't started. So a lower form or spin of it may have been missed, and its energy and levels aren't settled. That charge may be the lowest in mid-gap, so the energy there isn't settled. By this method a hole also traps itself in the perfect crystal, by 0.80 eV, so no more than the rest of its depth binds it to the defect. Whether a charge more positive than −2 is stable isn't known, since that turns on an energy that this method can't give. The hybrid ran only on its structures, so a level beside a charge of +2, +1 and −2 isn't settled here either.", "As the Fermi level rises through the gap, the defect's charge seems to go from +3 to +1, then 0, then −1, then −3, then −4. (+3/+1) isn't settled, and came out 0.77 eV above the valence-band top and 4.33 eV below the conduction-band bottom. It takes more than one electron at once (negative U), and there the charge +2 lies 0.72 eV higher. (+1/0) isn't settled, and came out 1.50 eV above the valence-band top and 3.60 eV below the conduction-band bottom. (0/−1) isn't settled, and came out 2.74 eV above the valence-band top and 2.36 eV below the conduction-band bottom. (−1/−3) isn't settled, and came out 2.79 eV above the valence-band top and 2.31 eV below the conduction-band bottom. It takes more than one electron at once (negative U), and there the charge −2 lies 0.13 eV higher. (−3/−4) lies 3.78 eV above the valence-band top and 1.32 eV below the conduction-band bottom.", "Counting from the valence-band top, the study from r²SCAN's energies, in the same gap, has (+3/+1) at 0.58 eV; (+1/0) at 1.66 eV; (0/−1) at 2.01 eV; (−1/−2) at 2.73 eV; (−2/−3) unsettled at 2.75 eV; (−3/−4) at 4.45 eV. That study's energy at a charge of −3 isn't plain r²SCAN's, whose self-interaction tends to spread a carrier. The trapped hole's energy is taken from its orbital, as calculated in the same structure without that carrier. Not all of that study's levels are settled.", "At a charge of −4, it has 6 O at 2.06 Å, where Te had 6 O at 1.92 Å. At a charge of −3, with one unpaired electron and 74% of the atoms' spin on one O, it has 6 O at 1.97 to 2.28 Å, where Te had 6 O at 1.92 Å. At a charge of −1, with three unpaired electrons and 91% of the atoms' spin on six O, it has 6 O at 2.00 Å, where Te had 6 O at 1.92 Å. At a charge of 0, it has 6 O at 1.90 to 2.08 Å, where Te had 6 O at 1.92 Å, and lies 0.4 Å off the site, and 2 O atoms have moved 0.7 to 0.8 Å off their sites, and two O have formed a bond of 1.56 Å. At a charge of +1, with one unpaired electron and 86% of the atoms' spin on three O, it has 6 O at 1.87 to 2.08 Å, where Te had 6 O at 1.92 Å, and lies 0.5 Å off the site, and one O atom has moved 1.3 Å off its site, and two O have formed a bond of 1.45 Å.", "At a charge of +3, HSE06 leaves a force of 1.5 eV/Å, net of any in the perfect cell, on an atom, so that state might gain up to some tenths of an eV by relaxing. With self-interaction taken out, the study in r²SCAN traps a hole 4.45 eV from the valence-band top, at a charge of −3. Methods can differ by half an eV or more on such a carrier, even on one structure.", "In r²SCAN another spin lay about as low at a charge of +3, 0 and −1. The hybrid wasn't run with that spin, so such a charge may be more stable than it seems here.", "HSE06 often makes so wide a gap too narrow, by a few tenths of an eV or, in the widest, by over 2 eV, so levels may lie further from one edge or both than is given, and one just inside the true gap may be missed.", "The remaining notes are on the crystal's structure and ground state.", "Learned potentials relaxed some other structures of this formula and put them higher, and DFT didn't calculate them, so one may still be lower."]}, "run_times": {"this_property": ["Our DFT code, r²SCAN single point (20 atoms, 54 k-points): 5 s on 4 vCPUs (AMD EPYC 9R45).", "Our DFT code, HSE06 single point with band energies (20 atoms, 3×3×3 k-mesh, bands at 2 k-points): 34 s on 16 vCPUs (AMD EPYC).", "Our DFT code, r²SCAN single point with band energies (20 atoms, 108 k-points, bands at 4 k-points): 10 s on 4 vCPUs (AMD EPYC).", "Our DFT code, r²SCAN DFPT Γ-point phonons, permittivity and Born charges with their ground state (20 atoms, 54 k-points, further k-points of its own for the field's response): 30 s on 16 vCPUs (AMD EPYC).", "pydefect, finite-size charge corrections, 63 runs: 1 to 4 s each on 4 vCPUs (AMD EPYC), summing to 2.5 min.", "Its runs, timed or not, include those on the perfect crystal, and the semilocal search for the defect's structures."]}}